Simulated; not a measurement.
{"formula": "C16H16N2OS", "space_group": "P-1", "property": "effective masses", "method": {"name": "r²SCAN+rVV10 without spin–orbit coupling or phonons, as the bare bands' conductivity masses, averaged over each edge's carriers at 300 K", "program": "The DFT code and BoltzTraP2 26.3.1"}, "notes": ["A carrier's mass is the harmonic mean over directions.", "The distance to the next band is the least at one k-point, among the states within 0.1 eV of the edge.", "A density-of-states mass gives the effective density of states at 300 K, and can lie under the conductivity mass where a band isn't parabolic.", "Values are capped at 50 mₑ. A heavier mass is only rough, and the interpolation's noise can make it far too light.", "Coordinates of k are in the reciprocal axes of the conventional cell.", "The remaining notes are on the crystal's structure and ground state.", "In a crystal of molecules, the gap in r²SCAN+rVV10 was typically 35 to 45% narrower than by G₀W₀ in our tests."], "caution": "Some of these results are doubtful; see the notes after them.", "structure": {"cell": {"a": 6.268, "b": 9.777, "c": 11.304, "alpha": 78.62, "beta": 91.14, "gamma": 88.59}, "sites": [["C", "2i", 0.014, 0.1074, 0.3255], ["C", "2i", -0.0016, 0.7856, 0.194], ["C", "2i", 0.0098, 0.6211, 0.8038], ["C", "2i", 0.0298, 0.6591, 0.4005], ["C", "2i", 0.1118, 0.6924, 0.2845], ["C", "2i", 0.1593, 0.2917, 0.1782], ["C", "2i", 0.1674, 0.2863, 0.576], ["C", "2i", 0.17, 0.1551, 0.2429], ["C", "2i", 0.1567, 0.8066, 0.6541], ["C", "2i", 0.1676, 0.6686, 0.721], ["C", "2i", 0.1998, 0.1594, 0.7822], ["C", "2i", 0.2832, 0.1974, 0.6673], ["C", "2i", 0.3192, 0.0579, 0.8789], ["C", "2i", 0.3215, 0.8648, 0.5653], ["C", "2i", 0.3485, 0.5734, 0.7052], ["C", "2i", 0.403, 0.6036, 0.1695], ["H", "2i", 0.0213, -0.0001, 0.3741], ["H", "2i", 0.018, 0.5144, 0.8543], ["H", "2i", 0.0623, 0.8137, 0.1048], ["H", "2i", 0.122, 0.5901, 0.4712], ["H", "2i", 0.2325, 0.3149, 0.4866], ["H", "2i", 0.2988, 0.9506, 0.8666], ["H", "2i", 0.2796, 0.3291, 0.1128], ["H", "2i", 0.2994, 0.085, 0.2283], ["H", "2i", 0.3037, 0.9781, 0.5422], ["H", "2i", 0.2623, 0.0641, 0.9684], ["H", "2i", 0.3031, 0.8236, 0.4827], ["H", "2i", 0.3645, 0.5094, 0.8894], ["H", "2i", 0.3761, 0.5662, 0.347], ["H", "2i", 0.439, 0.1563, 0.6494], ["H", "2i", 0.4898, 0.0778, 0.8778], ["H", "2i", 0.4837, 0.8365, 0.5999], ["O", "2i", 0.4302, 0.5721, 0.6074], ["N", "2i", 0.307, 0.6246, 0.2695], ["N", "2i", 0.4199, 0.4868, 0.8109], ["S", "2i", 0.3303, 0.6704, 0.0259]], "relaxed_in": "r²SCAN+rVV10", "starting_structure": "a measured one from the Crystallography Open Database"}, "values": {"electron_mass_mₑ": 5.3, "electron_masses_by_direction_mₑ": {"at 20° from the normal to the bc plane": 3.0, "at 18° from [011]": 7.5, "at 12° from [11−1]": 9.8}, "electron_density_of_states_mass_mₑ": 4.0, "effective_density_of_conduction_states_at_300_K_per_cm3": 2e+20, "conduction_bottom_at": "zone-boundary point k = (0.5, 0.5, 0.5)", "distance_to_the_next_conduction_band_eV": 0.15, "hole_mass_mₑ": 17, "hole_masses_by_direction_mₑ": {"at 8° from the normal to the bc plane": 7.9, "at 8° from b": 22, "normal to the ab plane": "over 50"}, "hole_density_of_states_mass_mₑ": 9.0, "effective_density_of_valence_states_at_300_K_per_cm3": 6.8e+20, "valence_top_at": "zone-boundary point k = (0, 0, 0.5)", "distance_to_the_next_valence_band_eV": 0.02}, "ground_state": {"method": "r²SCAN+rVV10", "program": "dft", "energy_above_hull_meV_per_atom": 155, "magnetic_order": "none"}, "notes_on_the_results": {"notes": ["Holes, whose edge lies at the zone-boundary point k = (0, 0, 0.5): 7.91 mₑ at 8° from the normal to the bc plane, 22.1 at 8° from b and 210 normal to the ab plane, with a harmonic mean of 17.0. Their density-of-states mass, with all bands and valleys, is 9.03 mₑ. At the edge's own wavevector, the next band lies 0.14 eV lower. Among the states within 0.1 eV of the edge, that vertical distance falls to about 0.02 eV.", "HSE06 puts the valence top at Γ, so the holes' masses may differ from these.", "The remaining notes are on the crystal's structure and ground state.", "Its volume ends 7% smaller than in the measured structure from which it began. The calculation leaves out thermal and zero-point expansion."], "on_the_method": {"known_error": "We have no test on crystals of molecules or on bands as narrow as its electrons' and holes', whose masses depend strongly on the functional, and whose real carriers often hop as small polarons."}}, "run_times": {"this_property": ["r²SCAN+rVV10 single point with band energies, 5 runs (72 atoms, 16 k-points): from 12 s (bands at 46 k-points) to 1.9 min (bands at 320 k-points) on 16 vCPUs, summing to 5.5 min.", "BoltzTraP2, band interpolation and Boltzmann transport (72 atoms, 6 bands, 410 irreducible k-points): 10 s on 4 vCPUs (Intel Xeon).", "Together these used 89 vCPU-minutes."]}}